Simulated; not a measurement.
{"formula": "BaIn2O4", "space_group": "P2_1/c", "property": "relaxed structure and ground state", "method": {"name": "HSEsol", "program": "dft", "in_general": "The crystal is relaxed with density functional theory in a plane-wave PAW code, using HSEsol, a hybrid of PBEsol with a quarter of exact exchange at short range, with spin. DFT starts from a learned potential's guess (PET-MAD or PET-OMat) where that lies near the starting structure, and from the starting structure too where the guess goes far. A few collinear magnetic orders are tried wherever a moment survives, and the relaxation keeps the starting symmetry unless such an order lowers it. All this is at 0 K, for perfectly ordered crystals, without zero-point energy, spin–orbit coupling, a Hubbard U or long-range dispersion forces. Here r²SCAN relaxes each crystal first and searches its magnetic orders. HSEsol then relaxes it again on a coarser k-mesh, and its energy is corrected to the usual mesh by the change that r²SCAN shows between the two. In HSE06, where we tested it, that leaves an error of about 2 meV per atom in an insulator, and up to 20 in a metal. Where both functionals give a crystal no moments and a gap of over 0.15 eV, and r²SCAN shows that the coarser mesh displaces its structure, that is corrected in the same way.", "caveats": ["HSEsol keeps HSE06's screening length, which HSE06's authors chose partly by its agreement with 13 solids' measured band gaps, and this crystal may have been among them."]}, "values": {"volume_Å3_per_atom": 14.33, "density_g_per_cm3": 7.13, "formation_energy_eV_per_atom": -2.019, "band_gap_eV": 2.84, "least_direct_gap_eV": 2.84, "magnetic_order": "none"}, "structure": {"cell": {"a": 10.323, "b": 5.784, "c": 14.31, "beta": 110.06}, "sites": [["Ba", "4e", 0.0784, 0.2439, 0.4386], ["Ba", "4e", 0.2442, 0.7435, 0.3089], ["In", "4e", 0.0828, 0.2434, 0.1865], ["In", "4e", 0.2731, 0.7495, 0.5699], ["In", "4e", 0.3789, 0.2458, 0.6928], ["In", "4e", 0.4443, 0.2463, 0.4461], ["O", "4e", 0.0093, 0.0186, 0.2686], ["O", "4e", 0.091, 0.693, 0.4462], ["O", "4e", 0.1883, 0.0427, 0.6141], ["O", "4e", 0.2161, 0.5073, 0.6549], ["O", "4e", 0.2837, 0.2004, 0.8163], ["O", "4e", 0.3671, 0.5767, 0.9795], ["O", "4e", 0.4189, 0.052, 0.0651], ["O", "4e", 0.4614, 0.5957, 0.191]], "relaxed_in": "HSEsol", "starting_structure": "a calculated one from the Materials Project", "before_relaxation": {"space_group": "P2_1/c", "cell": {"a": 10.577, "b": 5.93, "c": 14.674, "beta": 109.97}, "sites": [["Ba", "4e", 0.0797, 0.2437, 0.4388], ["Ba", "4e", 0.2447, 0.7424, 0.3093], ["In", "4e", 0.0822, 0.2426, 0.1863], ["In", "4e", 0.2733, 0.7492, 0.5704], ["In", "4e", 0.3788, 0.2457, 0.6939], ["In", "4e", 0.4443, 0.2461, 0.4468], ["O", "4e", 0.0093, 0.0172, 0.2682], ["O", "4e", 0.0907, 0.6934, 0.4469], ["O", "4e", 0.1883, 0.0432, 0.6146], ["O", "4e", 0.2167, 0.5073, 0.6556], ["O", "4e", 0.2835, 0.2016, 0.8177], ["O", "4e", 0.3674, 0.5788, 0.9798], ["O", "4e", 0.4186, 0.0523, 0.0652], ["O", "4e", 0.4602, 0.5962, 0.1917]]}}, "notes_on_the_results": {"notes": ["Relaxed BaIn₂O₄: space group P2_1/c, 56 atoms in the primitive cell, 14.33 Å³ per atom, 7.13 g/cm³", "Neighbours: Ba1 has 11 O at 2.60 to 3.39 Å [1 more O at 3.56 Å]. Ba2 has 9 O at 2.55 to 3.35 Å [1 more O at 3.50 Å]. In1 has 6 O at 2.06 to 2.28 Å [InO₆ octahedron, uneven bonds, angles 78 to 97°]. In2 has 6 O at 2.07 to 2.32 Å [InO₆ octahedron, uneven bonds, angles 78 to 105°]. In3 has 6 O at 2.11 to 2.32 Å. In4 has 6 O (5 at 2.04 to 2.30 and 1 at 2.62 Å). O1 has 2 In at 2.06 and 2.07 Å (164° apart) and 4 Ba (1 at 2.63, 2 at 2.79 and 1 at 3.21 Å). O2 has 2 In at 2.12 and 2.14 Å (163° apart) and 4 Ba at 2.60 to 3.19 Å. O3 and O4 have 3 In at 2.07 to 2.24 Å and 3 Ba (1 at 2.57 to 2.64 and 2 at 3.08 to 3.30 Å). O5 has 3 In (1 at 2.04, 1 at 2.28 and 1 at 2.31 Å) and 3 Ba (1 at 2.60, 1 at 3.19 and 1 at 3.24 Å). O6 has 3 In (1 at 2.11, 1 at 2.12 and 1 at 2.15 Å) and 2 Ba at 2.55 and 3.39 Å. O7 has 4 In (1 at 2.15, 1 at 2.30 and 2 at 2.32 Å). O8 has 4 In (3 at 2.11 to 2.30 and 1 at 2.62 Å) and 1 Ba at 3.35 Å. The shortest In–In distance is 3.00 Å, Ba–In 3.40 Å and Ba–Ba 3.94 Å.", "Formation energy: −2.019 eV per atom, from bcc Ba (space group Im-3m), tetragonal In (space group I4/mmm) and O₂ molecules.", "Magnetism: no moments.", "r²SCAN had relaxed the crystal to 14.80 Å³ per atom.", "Band gap (HSEsol): 2.84 eV, direct, at Γ. On this structure r²SCAN's gap is 2.07 eV, and direct."]}, "run_times": {"this_calculation": ["The learned potential PET-MAD, first guess at the structure, which DFT may not use (56 atoms): 16 s on 4 vCPUs (Intel Xeon).", "r²SCAN single point, 3 runs (56 atoms): from 28 s (8 k-points) to 1.8 min (12 k-points, spin-polarised) on 4 vCPUs, summing to 3.2 min.", "r²SCAN single point (56 atoms, 48 k-points): 19 s on 16 vCPUs (AMD EPYC).", "r²SCAN relaxation (56 atoms, 12 k-points, 5 steps): 46 s on 4 vCPUs (AMD EPYC 9R45).", "HSEsol relaxation (56 atoms, 8 k-points, 6 steps): 12 min on 32 vCPUs (AMD EPYC).", "r²SCAN single point with band energies, 2 runs (56 atoms, 12 k-points): 13 s (bands at 11 k-points) and 31 s (bands at 47 k-points) on 16 vCPUs (AMD EPYC).", "HSEsol single point with band energies (56 atoms, 12 k-points, bands at 2 k-points): 4.5 min on 32 vCPUs (AMD EPYC).", "Together these used 9.4 vCPU-hours."]}}